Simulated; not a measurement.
{"formula": "CoNi6Cu2", "space_group": "P-6m2", "property": "magnetic moments under pressure", "method": {"name": "r²SCAN, from cells of slightly less and more volume with the shape and atoms relaxed, at 0 K", "program": "dft", "known_error": "In our tests of r²SCAN on three strongly magnetic metals, the net moment's fall with pressure was within 12% of the measured one in two of them, but three times too small in YFe₂, and in 29 crystals whose d ln m/d ln V was 1 or more, another meta-GGA found no magnetic order in half, and typically differed by a factor of two in the rest."}, "notes": ["The remaining notes are on the crystal's structure and ground state.", "r²SCAN puts the magnetic metals Cr, Fe and Co too low in energy beside many of their compounds, so one that has been made can seem unstable, most of all where that element is among its competing phases.", "r²SCAN can give a metal moments that are too large, or that the real one lacks, and can choose the wrong order."], "caution": "Some of these results are doubtful; see the notes after them.", "structure": {"cell": {"a": 2.46, "c": 18.629}, "sites": [["Co", "1a", 0, 0, 0], ["Ni", "2g", 0, 0, 0.2159], ["Ni", "2g", 0, 0, 0.4384], ["Ni", "2h", "1/3", "2/3", 0.1076], ["Cu", "2h", "1/3", "2/3", 0.3273]], "relaxed_in": "r²SCAN", "starting_structure": "a calculated one from the Alexandria database"}, "values": {"log_moment_slope_with_log_volume": 0.78, "hydrostatic_bulk_modulus_GPa": 200}, "ground_state": {"method": "r²SCAN", "program": "dft", "energy_above_hull_meV_per_atom": 91, "magnetic_order": "ferromagnetic", "kind_of_order_is_decided_in_this_method": false}, "notes_on_the_results": {"notes": ["With 2% less and more volume (steps of 0.02 in ln V), and the shape and atoms relaxed, in the same magnetic order, the pressure changes by +4.20 and −3.81 GPa, which is a bulk modulus of 200 GPa. Each 1% of volume changes a by 0.32% and c by 0.35%.", "The integral of the spin density's size, which is 0.79 μB per atom, changes by −1.61% when squeezed and by +1.52% when stretched, so d ln m/d ln V is 0.78. The net moment changes by −0.075 and +0.069 μB per formula unit.", "A small strain leads to a lower energy, so the structure may be unstable, and these results are for it with its symmetry kept.", "The remaining notes are on the crystal's structure and ground state.", "The magnetic order is undecided, since the lowest states are too close to rank with confidence."]}, "run_times": {"this_property": ["r²SCAN relaxation in a fixed cell, 5 runs (9 atoms, 1,200 k-points, spin-polarised): from 18 s (1 step) to 41 s (2 steps) on 16 vCPUs, summing to 2.2 min."]}}